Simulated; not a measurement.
{"formula": "CrHBr4", "space_group": "C2/c", "property": "electric field gradients and quadrupole couplings", "method": {"name": "r²SCAN+U+rVV10 (U = 1 eV on Cr)", "program": "dft", "known_error": "In our tests on 74 crystals, none a known magnet or with a U, 83 quadrupole couplings lay typically 10% from the measured ones, but small ones can be far off, and in four salts with nearly degenerate d orbitals Fe's Mössbauer splittings were mostly 1.6 to 3 times too large."}, "notes": ["The gradients are for atoms at rest. Vzz is the tensor's principal value of largest size. A coupling is the size of eQVzz/h, for the isotope's tabulated quadrupole moment Q (Stone, IAEA, INDC(NDS)-0833, 2021). A site's number counts its element's sites in the structure's order.", "The gradients are those of the magnetic state, whose order, uneven filling of the orbitals or slight distortion can give a site a gradient or an asymmetry that the structure's symmetry forbids. Where it makes a site's atoms differ, the largest is given. An NQR line leaves out the hyperfine field of that order, which would split it.", "Our tests had no ²H.", "The remaining notes are on the crystal's structure and ground state.", "In our tests on five chlorides and bromides, the gap in r²SCAN with a U was up to 1.5 eV too narrow.", "r²SCAN+U+rVV10 can choose the wrong magnetic order, or give one to a crystal that really has none."], "caution": "The crystal's structure or ground state is in some doubt; see the notes after the results.", "values": {"sites": {"Cr": {"Vzz_1e21_V_per_m2": -0.53, "asymmetry": 0.13, "isotope": "53Cr", "quadrupole_coupling_size_MHz": 1.91, "highest_NQR_line_MHz": 0.959}, "H": {"Vzz_1e21_V_per_m2": 0.47, "asymmetry": 0.06, "isotope": "2H", "quadrupole_coupling_size_MHz": 0.032, "highest_NQR_line_MHz": 0.025}, "Br1": {"Vzz_1e21_V_per_m2": -29.6, "asymmetry": 0.29, "Vzz_axis": "at 90° to its shortest bond (to Cr)", "isotope": "79Br", "quadrupole_coupling_size_MHz": 221, "highest_NQR_line_MHz": 112}, "Br2": {"Vzz_1e21_V_per_m2": -31.9, "asymmetry": 0.71, "Vzz_axis": "at 90° to the line to its nearest atom, an H", "isotope": "79Br", "quadrupole_coupling_size_MHz": 238, "highest_NQR_line_MHz": 129}}}, "structure": {"cell": {"a": 5.967, "b": 17.677, "c": 6.39, "beta": 93.62}, "sites": [["Cr", "4e", 0, 0.0508, 0.25], ["H", "4e", 0, 0.6457, 0.25], ["Br", "8f", 0.2337, 0.0498, 0.5886], ["Br", "8f", 0.2471, 0.1529, 0.1117]], "relaxed_in": "r²SCAN+U+rVV10 (U = 1 eV on Cr)", "starting_structure": "a calculated one from the Alexandria database"}, "ground_state": {"method": "r²SCAN+U+rVV10", "program": "dft", "energy_above_hull_meV_per_atom": 59, "magnetic_order": "ferromagnetic", "kind_of_order_is_decided_in_this_method": false}, "notes_on_the_results": {"notes": ["By Löwdin's projections, Br1's p orbital along the axis of Vzz holds 1.94 electrons, and the two across it 1.70 each on average; Br2's p orbital along the axis of Vzz holds 1.96 electrons, and the two across it 1.66 each on average. These counts move charge from anions to cations, so they compare only between sites with like neighbours, and to about 0.03 electron. In our tests such counts followed large changes of a gradient, but not always those of about 10%.", "The remaining notes are on the crystal's structure and ground state.", "The magnetic order is undecided, since the lowest states are too close to rank with confidence.", "The gap depends on the order: in r²SCAN+U+rVV10 and on the same k-points, another state, with opposed spins and no net moment, has a gap that is 0.22 eV wider."]}, "run_times": {"this_property": ["r²SCAN+U+rVV10 single point with electric field gradients (12 atoms, 144 k-points, spin-polarised): 48 s on 16 vCPUs (Intel Xeon).", "r²SCAN+U+rVV10 single point (12 atoms, 144 k-points, spin-polarised): 34 s on 16 vCPUs (Intel Xeon).", "Together these used 22 vCPU-minutes."]}}